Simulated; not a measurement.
{"formula": "Ra2CuMn(P2O7)2", "space_group": "P1", "property": "relaxed structure and formation energy", "method": {"name": "r²SCAN+U (U = 1.7 eV on Mn)", "program": "dft", "known_error": "On oxides and halides with a U in our tests, it missed measured formation enthalpies by 0.03 eV per atom and volumes by 1% on average."}, "notes": ["DFT took every step of the relaxation. No distortion of lower symmetry was looked for, except any that an order of spins or orbitals brings, so the crystal may be unstable against one.", "The values with spin–orbit coupling rest on a further run, with no atom moved and the spins started along c. All the others leave it out.", "The hull is built from a list of measured and predicted phases of these elements, in the same method. Most of those were relaxed by a learned potential and then loosely by DFT, which in a few left the potential's cell as it was.", "The energies of the metals with a U, and of O₂, F₂ and Cl₂, each have a shift that is fitted to measured formation enthalpies.", "A label such as Ra1 counts that element's sites, in the structure's order.", "Our list of phases has no other structure of this formula, so none was compared.", "Nearly all the compounds of Ra from which the hull is built are copies of like elements' compounds, so a missing competing phase is likelier than usual.", "r²SCAN binds monovalent Cu in oxides too weakly against divalent Cu and the metal, by about 0.1 eV for each Cu atom in our test against measurement. So it makes Cu₂O unstable against CuO and Cu, though the real one is stable.", "Radium has no stable isotope, so this crystal is radioactive.", "Its gap is called direct or indirect in the zone of the magnetic cell, which is twice as large as the crystal's primitive cell and folds its bands.", "r²SCAN+U can choose the wrong magnetic order, or give one to a crystal that really has none."], "caution": "Some of these results are doubtful; see the notes after them.", "values": {"formation_energy_eV_per_atom": -2.64, "energy_above_hull_meV_per_atom": 5, "band_gap_eV": 0.67, "gap_is_direct": false, "least_direct_gap_eV": 0.69, "density_g_per_cm3": 5.04, "volume_Å3_per_atom": 13.76, "magnetic_order": "antiferromagnetic", "kind_of_order_is_decided_in_this_method": true, "net_moment_μB_per_formula_unit": 0.0, "formation_energy_with_spin_orbit_eV_per_atom": -2.639, "band_gap_with_spin_orbit_eV": 0.67, "dimensions_of_bonding": 3, "is_polar": true, "nearest_neighbours_Å": {"P–O": 1.49, "Cu–O": 1.95, "Mn–O": 2.06, "Ra–O": 2.8}, "neighbours": {"Ra1 and Ra2": "10 O at 2.80 to 3.31 Å [1 more O at 3.52 to 3.59 Å]", "Cu": "5 O (4 at 1.95 to 2.07 and 1 at 2.32 Å) [CuO₅ square pyramid]", "Mn": "5 O (1 at 2.06, 2 at 2.11 and 2 at 2.16 Å) [distorted MnO₅ square pyramid]", "P1, P2, P3 and P4": "4 O at 1.49 to 1.63 Å", "O1": "1 P at 1.54 Å, 1 Mn at 2.16 Å, 1 Cu at 2.32 Å and 1 Ra at 2.97 Å", "O2": "1 P at 1.53 Å, 1 Mn at 2.11 Å (P–O–Mn 125°) and 2 Ra at 2.92 and 2.99 Å", "O3": "1 P at 1.54 Å, 1 Cu at 1.97 Å (P–O–Cu 125°) and 2 Ra at 2.94 and 3.08 Å", "O4": "1 P at 1.56 Å, 1 Cu at 2.07 Å, 1 Mn at 2.16 Å and 1 Ra at 3.05 Å", "O5 and O14": "1 P at 1.49 Å and 2 Ra (1 at 2.80 to 2.82 and 1 at 3.28 to 3.31 Å)", "O6 and O13": "2 P at 1.61 to 1.63 Å (121 to 126° apart)", "O7 and O12": "1 P at 1.51 Å and 3 Ra at 2.83 to 2.97 Å", "O8 and O9": "1 P at 1.52 Å, 1 Mn at 2.06 to 2.11 Å (P–O–Mn 128 to 129°) and 1 Ra at 2.80 to 3.02 Å", "O10 and O11": "1 P at 1.53 to 1.54 Å, 1 Cu at 1.95 to 1.97 Å (P–O–Cu 128 to 129°) and 1 Ra at 2.90 to 3.03 Å"}, "shortest_distances_of_other_pairs_Å": {"Cu–Mn": 3.34, "Ra–P": 3.51, "Ra–Mn": 3.94, "Ra–Cu": 3.98}, "lowest_mixture_of_other_formulas": [{"formula": "RaCuP2O7", "space_group": "P-1", "share_of_atoms": 0.5, "formation_energy_eV_per_atom": -2.513, "structure_is_by_analogy": true}, {"formula": "RaMnP2O7", "space_group": "P-1", "share_of_atoms": 0.5, "formation_energy_eV_per_atom": -2.776, "structure_is_by_analogy": true}], "energy_above_that_mixture_meV_per_atom": 5}, "structure": {"cell": {"a": 5.337, "b": 7.516, "c": 7.76, "alpha": 102.7, "beta": 91.12, "gamma": 94.13}, "sites": [["Ra", "1a", 0, 0, 0], ["Ra", "1a", 0.4154, 0.5495, 0.8603], ["Cu", "1a", 0.0161, 0.1329, 0.5315], ["Mn", "1a", 0.4061, 0.3887, 0.3356], ["P", "1a", 0.501, 0.9674, 0.3366], ["P", "1a", 0.5081, 0.039, 0.7072], ["P", "1a", 0.9167, 0.5088, 0.1485], ["P", "1a", 0.9279, 0.5864, 0.5315], ["O", "1a", 0.1127, 0.437, 0.5243], ["O", "1a", 0.1402, 0.3897, 0.1302], ["O", "1a", 0.2822, 0.1573, 0.7174], ["O", "1a", 0.2987, 0.1098, 0.3508], ["O", "1a", 0.4448, 0.8104, 0.184], ["O", "1a", 0.4825, 0.8971, 0.5177], ["O", "1a", 0.5006, 0.931, 0.8492], ["O", "1a", 0.6585, 0.5069, 0.5394], ["O", "1a", 0.6691, 0.3917, 0.1372], ["O", "1a", 0.7588, 0.154, 0.7127], ["O", "1a", 0.7643, 0.0653, 0.3389], ["O", "1a", 0.9242, 0.6275, 0.0144], ["O", "1a", 0.9464, 0.6449, 0.3416], ["O", "1a", 1.0002, 0.7537, 0.6722]], "relaxed_in": "r²SCAN+U (U = 1.7 eV on Mn)", "before_relaxation": {"source": "a guess, made by putting other elements into another crystal's structure, with its cell estimated from like compounds, by learned potentials and a fit to DFT's volumes", "space_group": "P1", "cell": {"a": 5.339, "b": 7.5, "c": 7.627, "alpha": 102.97, "beta": 90.98, "gamma": 94.5}, "sites": [["Ra", "1a", 0, 0, 0], ["Ra", "1a", 0.4171, 0.561, 0.8731], ["Cu", "1a", 0.0238, 0.1428, 0.5386], ["Mn", "1a", 0.4033, 0.3938, 0.3431], ["P", "1a", 0.5045, 0.9757, 0.3399], ["P", "1a", 0.5126, 0.0507, 0.7184], ["P", "1a", 0.9141, 0.5159, 0.1541], ["P", "1a", 0.9259, 0.5951, 0.5428], ["O", "1a", 0.1129, 0.4481, 0.5376], ["O", "1a", 0.1299, 0.3903, 0.1382], ["O", "1a", 0.2928, 0.1735, 0.7299], ["O", "1a", 0.3047, 0.1197, 0.3549], ["O", "1a", 0.4416, 0.8173, 0.1862], ["O", "1a", 0.4799, 0.9084, 0.5251], ["O", "1a", 0.4991, 0.9394, 0.8602], ["O", "1a", 0.6573, 0.5116, 0.5499], ["O", "1a", 0.6599, 0.4065, 0.1432], ["O", "1a", 0.7683, 0.1594, 0.7233], ["O", "1a", 0.7702, 0.07, 0.3409], ["O", "1a", 0.9306, 0.6344, 0.0178], ["O", "1a", 0.9467, 0.6534, 0.3498], ["O", "1a", 0.9936, 0.7652, 0.6836]]}}, "notes_on_the_results": {"notes": ["Through its 10 O, Ra1 shares a face with 1 Ra, edges with 2 Ra, 2 Cu, 1 Mn and 3 P, and corners with 2 Ra and 4 P. Through its 10 O, Ra2 shares a face with 1 Ra, edges with 2 Ra, 1 Cu, 2 Mn and 3 P, and corners with 2 Ra and 4 P. Through its 5 O, Cu shares edges with 3 Ra and 1 Mn, and corners with 5 P. Through its 5 O, Mn shares edges with 3 Ra and 1 Cu, and corners with 5 P. Through its 4 O, each P shares edges with 1 to 2 Ra, and corners with 2 Ra, 0 to 2 Cu, 0 to 2 Mn and 1 P (P–O–P 121 to 126°).", "The formation energy is relative to bcc Ra, fcc Cu, Mn's fitted energy, black P (measured enthalpies usually start from red P or else from white P, which lies higher) and O₂'s fitted energy.", "The relaxed crystal is itself among the listed phases, one built by analogy with a form of Ba₂CuMnP₄O₁₄.", "Occupations of the d shells' natural orbitals, out of 1 for each spin, with U = 1.7 eV on Mn: Mn, majority 1.00 × 3, 0.99 × 2 and minority 0.10, 0.06, 0.03 × 2, 0.02.", "The crystal has moments on Cu, which has no U, and in our tests on such compounds the gap in r²SCAN+U was typically a third of HSE06's."]}, "run_times": {"relaxation_and_ground_state": ["r²SCAN+U single point, 28 runs (spin-polarised): from 31 s (22 atoms, 72 k-points, light settings) to 4.5 min (44 atoms, 72 k-points) on 16 vCPUs, summing to 44 min.", "r²SCAN+U search for the lowest filling of the orbitals (22 atoms, 12 k-points, spin-polarised, light settings): 2.0 min on 4 vCPUs (Intel Xeon).", "r²SCAN+U relaxation, 2 runs (spin-polarised): 8.1 min (44 atoms, 36 k-points, 6 steps) and 28 min (22 atoms, 140 k-points, 12 steps) on 16 vCPUs.", "r²SCAN+U single point with band energies, 3 runs (44 atoms, spin-polarised): from 3.3 min (24 k-points, bands at 13 k-points) to 14 min (72 k-points, bands at 150 k-points) on 16 vCPUs, summing to 21 min.", "r²SCAN+U+SOC single point with band energies (44 atoms, 24 k-points, bands at 13 k-points): 33 min on 16 vCPUs (Intel Xeon).", "Together these used 36 vCPU-hours."]}}